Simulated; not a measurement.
{"formula": "Ba3CaPb2O6", "space_group": "P-3m1", "property": "Bader charges", "method": {"name": "r²SCAN, with Bader's analysis of the density", "program": "our DFT code", "known_error": "In our tests on over 100 crystals, our DFT code's and VASP's mean charges of an element differed by 0.01 e in the median, and by about 0.3 e at most, in perchlorates, where our DFT code's match a calculation with all the electrons."}, "notes": ["A Bader charge is not an oxidation state: in a salt it's usually smaller, and in an alloy it also counts how the atoms share the space.", "Our own script averages the atoms' charges, and gives any maximum of the density on a bond between two like atoms of a non-metal or metalloid to those atoms.", "The values leave out spin–orbit coupling.", "The remaining notes are on the crystal's structure and ground state.", "The gap in r²SCAN is typically 20 to 30% too narrow, by our tests."], "structure": {"cell": {"a": 6.219, "c": 7.011}, "sites": [["Ba", "1a", 0, 0, 0], ["Ba", "2d", "1/3", "2/3", 0.3925], ["Ca", "1b", 0, 0, 0.5], ["Pb", "2d", "1/3", "2/3", 0.874], ["O", "6i", 0.1709, 0.8291, 0.6978]], "relaxed_in": "r²SCAN", "starting_structure": "a calculated one from the Alexandria database"}, "values": {"mean_charges_e": {"Ba": 1.53, "Ca": 1.56, "Pb": 1.0, "O": -1.36}, "mean_basin_volumes_Å3": {"Ba": 25.1, "Ca": 11.0, "Pb": 26.8, "O": 15.8}}, "ground_state": {"method": "r²SCAN", "program": "our DFT code", "energy_above_hull_meV_per_atom": 18, "magnetic_order": "none"}, "run_times": {"this_property": ["Our DFT code, r²SCAN single point with Bader charges (12 atoms, 180 k-points): 16 s on 4 vCPUs (Intel Xeon)."]}}